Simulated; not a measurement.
{"material": "amorphous SiO₂/largely crystalline HfO₂ with an oxide layer of Pa, at 3.6×10¹⁴ cations/cm²", "family": "thinner and thicker dipole layers between amorphous silica and largely crystalline hafnia", "design": {"dopant": "Pa", "codopant": null, "share": 50, "cations": 4}, "added_cations_1e14_per_cm2": {"Pa": 3.63}, "method": "Learned potentials made this structure. NEP89 quenched the two films, and PET-MAD relaxed them, and then, with every mass set to 25 u, melted the middle of the stack at 5000 K, held it at 3200 K for 4.5 ps, cooled it to 1400 K in 9 ps and then to 100 K, and relaxed it. r²SCAN at 500 eV (PAW, Γ point, dipole correction) then relaxed it for up to 12 steps, towards 0.12 eV/Å. Atoms tagged 0 stayed where the potentials put them, and those tagged 2 moved as one body. The undoped stacks' and crystalline oxides' values were calculated beforehand in the DFT code, with the same PAW files. A threshold shift is the vacuum step of a blank, which is the same stack with a layer of HfO₂, less this stack's. The blank's layer has as many cations as this one. What HSE06 adds to the blank is taken from a blank with eight. No cell was tested for whether bonds still join the silica to the hafnia.", "check_against_measurements": "At this dose the method failed its check. With La, Al and Y, mean shifts from the blank were 0.165 V off, where predicting no shift gives 0.166, though the three came out in the measured order. From the stack with no layer, which wasn't the check's zero, they were 0.05 V off. The measured values were interpolated or scaled from other doses, and the other elements and quantities are unchecked at this one. No measured shift was compared for Pa.", "limits": "There is no silicon channel, gate metal or fixed charge, and the layer was put at the interface by hand. The potentials have no explicit long-range electrostatics. PET-MAD's energies favour large dipoles more than r²SCAN's do, so it probably exaggerates differences between layers. The slab's free faces can set its gap. The melt's height is fixed by an assumed volume for each oxide, which the added thickness mostly repeats.", "note": "This is one small glass. Its step scatters from glass to glass by 0.6 to 1.2 V, depending on the layer, so only the mean of many is a prediction. A state's shares are as the DFT code divides it among the atoms, and another division would give other shares.", "zero_of_the_shifts": "The blank only adds HfO₂ to HfO₂, which should shift nothing, yet its vacuum step lies 0.21 ± 0.05 V from that of the stack with no layer, for an unknown cause. So the zero of these shifts is unsure by about that much, and those from the blank were mostly more negative than the measured ones.", "threshold_shift_of_all_cells_V": {"mean": -0.233, "standard_error": 0.067, "cells": 126, "mean_from_the_stack_with_no_layer": -0.027}, "r2SCAN": {"vacuum_step_hafnia_less_silica_eV": -0.618, "slab_gap_eV": 2.784, "highest_filled_state_shares": {"O": 0.94, "Si": 0.0, "Hf": 0.04, "Pa": 0.02}, "lowest_empty_state_shares": {"O": 0.12, "Si": 0.0, "Hf": 0.0, "Pa": 0.87}, "threshold_shift_V": -1.05, "largest_force_left_eV_per_angstrom": 0.286, "dopants": {"Pa": {"effective_coordination_number": 5.22, "oxygen_bond_angstrom": 2.167, "share_of_its_oxygens_on_Si": 0.25, "share_of_its_oxygens_on_Hf": 0.75}}, "Si_O_Si_bridges": 45, "oxygens_on_one_Si": 7, "O_O_bonds": 0}, "structure_from_the_learned_potentials": {"cell_angstrom": [10.5, 10.5, 28.0], "elements": "O O O Si O O Si O O Si Si Si O O Si Si O Si O Si O Si Si Si O O Si O Si O O O Si Si O O Si O O Si O O Si O O O O O O O O O O Si O Si Si O O Si O O O O O O O O Si O O O O O O O Hf Hf Hf Hf Hf Hf O Hf O Hf O O O O Hf O Hf O O O Hf O O Hf O O O O O O Hf Hf O O O O Hf Hf O O O O O O O O O O Hf O O O O O Hf Hf Hf Hf O Hf O Hf O O O O O Hf O O O Pa O O O O Pa O Pa O Pa O", "tags": "10010000100000111011110111110010001010000100001011110011000110000111010121122221211111121222112222112211111121212121211121222121221122221212122111111111111111", "positions_angstrom": [[4.547, 1.71, 16.846], [1.394, 6.51, 7.556], [8.62, 4.161, 5.299], [0.585, 6.409, 11.17], [8.257, 10.079, 8.839], [5.277, 7.773, 5.771], [3.845, 8.242, 6.339], [9.301, 0.424, 6.737], [5.01, 8.342, 10.279], [4.896, 7.31, 9.049], [1.675, 0.043, 8.925], [8.517, 4.153, 8.427], [9.757, 8.275, 7.47], [2.667, 0.768, 7.888], [8.34, 10.084, 10.453], [6.946, 2.359, 11.236], [7.92, 3.536, 11.808], [6.628, 7.547, 6.625], [4.384, 5.904, 9.718], [2.541, 0.098, 12.022], [4.034, 2.161, 10.039], [7.486, 7.889, 12.288], [4.367, 3.67, 6.342], [4.593, 8.256, 11.843], [9.767, 10.177, 11.185], [10.0, 5.273, 11.63], [8.43, 5.029, 11.347], [0.884, 7.3, 12.501], [2.022, 5.938, 6.174], [6.277, 7.185, 8.192], [7.595, 8.712, 10.897], [3.202, 4.806, 6.207], [3.911, 0.792, 6.877], [8.727, 9.536, 7.388], [6.502, 2.661, 9.687], [3.847, 7.892, 7.943], [8.069, 7.462, 15.414], [3.892, 2.138, 5.919], [4.679, 3.568, 7.931], [0.535, 7.675, 8.277], [0.061, 2.708, 6.468], [7.122, 8.783, 15.463], [7.195, 4.681, 5.969], [7.486, 8.92, 6.557], [1.434, 8.998, 8.521], [0.747, 5.16, 5.457], [8.53, 8.506, 13.332], [3.81, 9.864, 6.096], [0.1, 7.167, 9.792], [7.608, 0.881, 11.185], [5.907, 8.165, 12.846], [5.604, 2.313, 12.151], [7.202, 4.192, 7.507], [10.064, 4.243, 6.119], [7.598, 6.283, 11.977], [3.494, 5.608, 11.066], [5.148, 2.332, 8.86], [7.341, 6.294, 5.908], [0.371, 0.977, 8.723], [4.095, 2.582, 11.607], [2.124, 0.091, 10.466], [2.702, 7.331, 5.584], [9.688, 4.899, 7.57], [8.979, 2.593, 8.544], [5.714, 4.137, 5.491], [1.931, 5.618, 10.719], [3.792, 4.174, 11.762], [8.235, 4.999, 9.745], [9.943, 1.676, 7.592], [3.805, 6.85, 12.077], [5.21, 1.019, 7.873], [3.823, 9.613, 12.18], [10.059, 0.796, 22.701], [0.175, 2.05, 13.713], [1.453, 1.706, 16.745], [1.31, 3.189, 20.685], [3.062, 4.606, 21.166], [1.31, 1.943, 22.273], [8.316, 7.188, 22.276], [10.094, 5.704, 16.74], [6.562, 4.607, 21.166], [8.418, 3.051, 18.469], [3.018, 1.649, 12.408], [8.114, 8.488, 18.627], [3.026, 1.809, 18.903], [3.089, 0.458, 17.454], [8.377, 4.542, 17.063], [8.321, 8.437, 20.694], [10.145, 1.742, 18.694], [1.312, 5.716, 20.886], [10.063, 9.852, 21.179], [1.313, 8.438, 20.693], [1.28, 3.018, 18.611], [10.079, 9.491, 18.999], [10.066, 8.484, 22.655], [3.061, 8.486, 22.649], [8.311, 1.941, 22.271], [3.06, 3.239, 22.641], [3.208, 8.384, 14.51], [6.603, 5.66, 17.229], [10.06, 3.237, 22.646], [4.811, 0.468, 20.882], [7.864, 1.016, 14.164], [3.028, 7.051, 18.49], [6.455, 9.533, 19.086], [6.459, 7.038, 18.725], [4.777, 8.207, 18.567], [3.165, 5.498, 17.063], [4.813, 5.72, 20.878], [10.081, 4.253, 19.085], [6.559, 3.237, 22.637], [3.107, 4.349, 18.867], [3.059, 9.854, 21.175], [5.1, 8.57, 15.236], [3.066, 6.043, 22.694], [6.625, 4.311, 19.008], [8.313, 0.464, 20.887], [1.442, 9.585, 17.08], [8.739, 1.856, 16.594], [5.416, 0.044, 14.887], [3.061, 0.798, 22.697], [1.24, 4.402, 17.109], [1.309, 0.466, 20.888], [4.809, 3.194, 20.682], [6.561, 9.855, 21.174], [4.963, 4.43, 17.057], [6.563, 6.044, 22.693], [10.427, 4.622, 14.939], [8.317, 3.189, 20.685], [8.314, 5.717, 20.882], [10.138, 0.312, 17.229], [4.891, 2.953, 18.473], [4.81, 1.944, 22.267], [4.814, 7.19, 22.272], [10.062, 6.042, 22.698], [10.063, 4.604, 21.17], [4.563, 9.473, 16.988], [1.313, 7.189, 22.277], [4.845, 6.966, 16.653], [6.564, 8.486, 22.646], [3.121, 9.607, 19.084], [4.812, 8.442, 20.69], [6.559, 0.797, 22.695], [1.358, 8.237, 18.613], [1.392, 10.098, 13.045], [1.612, 6.758, 16.071], [6.687, 1.903, 18.196], [9.58, 0.242, 13.321], [7.051, 6.225, 15.183], [2.97, 4.445, 15.203], [8.305, 9.974, 17.293], [8.296, 7.148, 17.085], [1.184, 8.123, 14.497], [0.016, 6.882, 18.307], [6.861, 0.854, 16.079], [9.682, 7.166, 15.174], [1.375, 3.269, 14.918], [10.217, 10.012, 15.216]]}, "structure_after_r2SCAN": {"cell_angstrom": [10.5, 10.5, 28.0], "elements": "O O O Si O O Si O O Si Si Si O O Si Si O Si O Si O Si Si Si O O Si O Si O O O Si Si O O Si O O Si O O Si O O O O O O O O O O Si O Si Si O O Si O O O O O O O O Si O O O O O O O Hf Hf Hf Hf Hf Hf O Hf O Hf O O O O Hf O Hf O O O Hf O O Hf O O O O O O Hf Hf O O O O Hf Hf O O O O O O O O O O Hf O O O O O Hf Hf Hf Hf O Hf O Hf O O O O O Hf O O O Pa O O O O Pa O Pa O Pa O", "tags": "10010000100000111011110111110010001010000100001011110011000110000111010121122221211111121222112222112211111121212121211121222121221122221212122111111111111111", "positions_angstrom": [[4.975, 1.555, 16.548], [1.394, 6.51, 7.556], [8.62, 4.161, 5.299], [0.572, 6.474, 11.196], [8.257, 10.079, 8.839], [5.277, 7.773, 5.771], [3.845, 8.242, 6.339], [9.301, 0.424, 6.737], [5.048, 8.363, 10.251], [4.896, 7.31, 9.049], [1.675, 0.043, 8.925], [8.517, 4.153, 8.427], [9.757, 8.275, 7.47], [2.667, 0.768, 7.888], [8.372, 10.022, 10.453], [6.996, 2.312, 11.192], [8.027, 3.448, 11.748], [6.628, 7.547, 6.625], [4.338, 5.915, 9.683], [2.633, 0.174, 11.98], [4.044, 2.18, 10.037], [7.424, 7.698, 12.221], [4.367, 3.67, 6.342], [4.561, 8.278, 11.786], [9.813, 10.106, 11.151], [9.922, 5.408, 11.679], [8.412, 4.987, 11.325], [0.948, 7.408, 12.456], [2.022, 5.938, 6.174], [6.277, 7.185, 8.192], [7.662, 8.641, 10.936], [3.202, 4.806, 6.207], [3.911, 0.792, 6.877], [8.727, 9.536, 7.388], [6.526, 2.629, 9.659], [3.847, 7.892, 7.943], [8.34, 7.4, 14.989], [3.892, 2.138, 5.919], [4.679, 3.568, 7.931], [0.535, 7.675, 8.277], [0.061, 2.708, 6.468], [7.308, 8.648, 15.45], [7.195, 4.681, 5.969], [7.486, 8.92, 6.557], [1.434, 8.998, 8.521], [0.747, 5.16, 5.457], [8.464, 8.059, 13.37], [3.81, 9.864, 6.096], [0.1, 7.173, 9.783], [7.642, 0.829, 11.168], [5.88, 8.092, 12.77], [5.662, 2.348, 12.112], [7.202, 4.192, 7.507], [10.064, 4.243, 6.119], [7.37, 6.127, 11.832], [3.451, 5.626, 11.028], [5.148, 2.332, 8.86], [7.341, 6.294, 5.908], [0.371, 0.977, 8.723], [4.162, 2.638, 11.584], [2.169, 0.148, 10.444], [2.702, 7.331, 5.584], [9.688, 4.899, 7.57], [8.979, 2.593, 8.544], [5.714, 4.137, 5.491], [1.873, 5.576, 10.764], [3.839, 4.217, 11.731], [8.254, 4.994, 9.731], [9.943, 1.676, 7.592], [3.749, 6.9, 11.993], [5.21, 1.019, 7.873], [3.912, 9.695, 12.113], [10.436, 0.7, 22.343], [0.363, 2.266, 13.504], [1.812, 1.649, 16.414], [1.686, 3.094, 20.327], [3.439, 4.511, 20.808], [1.686, 1.848, 21.915], [8.692, 7.093, 21.918], [10.373, 5.583, 16.772], [6.938, 4.512, 20.808], [8.733, 2.914, 18.117], [3.093, 1.719, 12.41], [8.593, 8.235, 18.27], [3.405, 1.726, 18.543], [3.432, 0.354, 17.11], [8.648, 4.396, 16.72], [8.698, 8.342, 20.336], [10.526, 1.73, 18.444], [1.688, 5.621, 20.528], [10.439, 9.757, 20.821], [1.69, 8.343, 20.335], [1.686, 2.896, 18.286], [10.564, 9.525, 18.667], [10.442, 8.389, 22.298], [3.438, 8.391, 22.291], [8.688, 1.846, 21.913], [3.436, 3.143, 22.283], [3.383, 8.26, 14.381], [6.906, 5.541, 16.856], [10.437, 3.142, 22.288], [5.187, 0.373, 20.524], [8.072, 0.859, 14.092], [3.418, 6.958, 18.362], [6.853, 9.409, 18.687], [6.841, 6.898, 18.382], [5.194, 8.104, 18.281], [3.477, 5.486, 16.871], [5.19, 5.625, 20.52], [10.428, 4.293, 18.596], [6.935, 3.142, 22.279], [3.46, 4.267, 18.607], [3.436, 9.759, 20.817], [5.327, 8.385, 14.956], [3.443, 5.948, 22.336], [6.945, 4.199, 18.649], [8.69, 0.369, 20.529], [1.786, 9.497, 16.628], [9.022, 1.69, 16.427], [5.668, -0.156, 14.613], [3.437, 0.703, 22.339], [1.672, 4.288, 16.823], [1.685, 0.371, 20.53], [5.185, 3.099, 20.325], [6.937, 9.76, 20.816], [5.229, 4.323, 16.732], [6.939, 5.949, 22.336], [10.747, 4.72, 14.852], [8.693, 3.093, 20.327], [8.69, 5.622, 20.524], [10.466, 0.294, 16.978], [5.249, 2.882, 18.17], [5.186, 1.848, 21.909], [5.191, 7.095, 21.914], [10.438, 5.947, 22.34], [10.439, 4.508, 20.813], [4.928, 9.403, 16.719], [1.689, 7.094, 21.919], [5.103, 6.868, 16.412], [6.94, 8.391, 22.288], [3.398, 9.533, 18.705], [5.189, 8.347, 20.332], [6.935, 0.702, 22.337], [1.705, 8.111, 18.2], [1.496, 10.191, 12.996], [1.786, 6.838, 16.348], [7.001, 1.756, 18.0], [9.791, 0.48, 13.193], [7.244, 6.186, 14.821], [3.191, 4.729, 14.857], [8.75, 9.763, 17.001], [8.592, 6.906, 16.695], [1.354, 8.186, 14.522], [-0.008, 7.027, 18.253], [7.014, 0.449, 16.081], [10.035, 7.23, 14.992], [1.704, 3.405, 14.665], [10.417, 9.961, 14.931]]}, "run_times": ["melt and quench of 2 cells with the learned potential PET-MAD, 64 runs (158 atoms): 2,570 to 5,644 s each on 4 vCPUs (AMD EPYC, Intel Xeon).", "r²SCAN relaxation, 128 runs (158 atoms): 248 to 4,506 s each on 16 vCPUs (AMD EPYC, Intel Xeon).", "HSE06 single point, 4 runs (158 atoms): 393 to 903 s each on 16 vCPUs (AMD EPYC, Intel Xeon)."]}